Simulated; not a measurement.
{"formula": "Li4AgCl5", "space_group": "P3m1", "property": "refractive index and optical absorption", "method": {"name": "r²SCAN by independent particles, moved to HSE06's gap, without excitons, local fields, phonons or spin–orbit coupling", "program": "dft", "known_error": "In our tests on 54 crystals with direct gaps over 1.2 eV, it missed the refractive index measured below the gap by 3% on average, while Abbe numbers were about a quarter too high, and absorption near the edge was often only half the measured."}, "notes": ["The onsets share the error of HSE06's gap. In our tests on 80 compounds of Cu or Ag, HSE06 missed the measured gap by 0.35 eV on average, and was usually too narrow.", "The remaining notes are on the crystal's structure and ground state.", "r²SCAN puts Cu's and Ag's filled d levels too high, so such a compound's gap is typically 1 to 2 eV too narrow, and can close."], "structure": {"cell": {"a": 3.926, "c": 32.395}, "sites": [["Li", "1a", 0, 0, 0], ["Li", "1a", 0, 0, 0.1915], ["Li", "1a", 0, 0, 0.3834], ["Li", "1a", 0, 0, 0.5752], ["Li", "1a", 0, 0, 0.7878], ["Li", "1b", "1/3", "2/3", 0.0956], ["Li", "1b", "1/3", "2/3", 0.2875], ["Li", "1b", "1/3", "2/3", 0.4793], ["Ag", "1b", "1/3", "2/3", 0.6762], ["Ag", "1b", "1/3", "2/3", 0.8883], ["Cl", "1a", 0, 0, 0.1188], ["Cl", "1a", 0, 0, 0.3106], ["Cl", "1a", 0, 0, 0.5025], ["Cl", "1a", 0, 0, 0.7146], ["Cl", "1a", 0, 0, 0.9269], ["Cl", "1b", "1/3", "2/3", 0.0229], ["Cl", "1b", "1/3", "2/3", 0.2147], ["Cl", "1b", "1/3", "2/3", 0.4065], ["Cl", "1b", "1/3", "2/3", 0.5977], ["Cl", "1b", "1/3", "2/3", 0.8099]], "relaxed_in": "r²SCAN", "starting_structure": "a calculated one from the Alexandria database"}, "values": {"refractive_index_at_long_wavelengths": 1.63, "electronic_permittivity": 2.67, "refractive_index_at_589_nm": 1.66, "refractive_index_at_589_nm_by_polarisation": {"across c": 1.65, "along c": 1.67}, "birefringence_at_long_wavelengths": 0.021, "birefringence_at_589_nm": 0.022, "abbe_number": 43, "onset_of_direct_absorption_at_1_per_μm_eV": 4.17, "onset_above_band_gap_eV": 0.51, "onset_of_direct_absorption_at_10_per_μm_eV": 7.27, "direct_absorption_at_589_nm_per_μm": 0, "efficiency_of_an_ideal_solar_cell_0.5_μm_thick_by_direct_absorption_percent": 0.1}, "ground_state": {"method": "r²SCAN", "program": "dft", "energy_above_hull_meV_per_atom": 16, "magnetic_order": "none"}, "notes_on_the_results": {"notes": ["Every transition is moved up by 1.00 eV, which makes the least direct gap 3.66 eV, as in HSE06. That is also its band gap.", "The transition across r²SCAN's least direct gap, at Γ, is weak: its Kane energy 2|p|²/m is 0.07 eV, as a mean over polarisations (0.11 across c and 0.00 along c). That is summed over the 2 transitions within about 0.03 eV of the lowest. The first transition at that point whose mean Kane energy is 1 eV or more lies 0.66 eV higher.", "Direct absorption that is under 1 per μm, but can still matter in a thick piece, begins at the least direct gap of 3.66 eV.", "Some polarisation reaches 1 per μm at 4.15 eV, and at 4.28 eV all of them do, a spread of 0.13 eV. By axis, it is first reached at 4.15 eV across c and 4.28 eV along c. In between, the strongest absorption falls back to 1.4 per μm, at 4.27 eV.", "Up to 11 eV, the mean ε₂, smoothed by 0.1 eV, has a peak of 4.0 at 10.5 eV."]}, "run_times": {"this_property": ["HSE06 single point with band energies (20 atoms, 36 k-points, bands at 2 k-points): 83 s on 16 vCPUs (Intel Xeon).", "r²SCAN single point with independent-particle optics (20 atoms, 49 k-points, 148 bands, k·p interpolation between the k-points): 1.7 min on 4 vCPUs (Intel Xeon).", "r²SCAN single point with independent-particle optics (20 atoms, 49 k-points, 1 k-point for the optics, 38 empty bands): 43 s on 4 vCPUs (Intel Xeon).", "Together these used 32 vCPU-minutes."]}}